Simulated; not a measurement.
{"formula": "Ca2RuO4", "space_group": "I4/mmm", "property": "plasma frequency and Fermi velocity", "method": {"name": "r²SCAN", "program": "The DFT code and BoltzTraP2 26.3.1", "known_error": "In our tests on 28 metals, its plasma frequencies missed the measured ones by 13% in the median and were mostly too high, most of all in the magnets Fe and FeSn, at 1.7 and 2.6 times the measured."}, "notes": ["BoltzTraP2 interpolated the bands from 525 irreducible k-points. The sums over the Fermi surface are at 300 K, without spin–orbit coupling. The plasma frequency is Drude's, unscreened. All electrons are taken to have one mean free path λ, which isn't calculated. Correlations that make electrons heavier are left out.", "These are the figures of the magnetic order that is given, and can change much with that order.", "The remaining notes are on the crystal's structure and ground state.", "Without a U, r²SCAN can turn an insulating oxide or halide with moments into a metal.", "r²SCAN can give a metal moments that are too large, or that the real one lacks, and can choose the wrong order."], "caution": "The crystal's structure or ground state is in some doubt; see the notes after the results.", "structure": {"cell": {"a": 3.832, "c": 12}, "sites": [["Ca", "4e", 0, 0, 0.3527], ["Ru", "2a", 0, 0, 0], ["O", "4c", 0, 0.5, 0], ["O", "4e", 0, 0, 0.1688]], "relaxed_in": "r²SCAN", "starting_structure": "a calculated one from the Open Quantum Materials Database"}, "values": {"plasma_frequency_eV": 2.56, "rms_fermi_velocity_1e5_m_per_s": 3.73, "resistivity_times_mean_free_path_1e-16_ohm_m2": 30.7, "lowest_plasma_frequency_eV": 0.74, "highest_plasma_frequency_eV": 3.1, "resistivity_times_mean_free_path_along_best_axis_1e-16_ohm_m2": 21.5, "resistivity_times_mean_free_path_along_worst_axis_1e-16_ohm_m2": 206, "spin_polarisation_of_current_percent": -100}, "ground_state": {"method": "r²SCAN", "program": "dft", "energy_above_hull_meV_per_atom": 75, "magnetic_order": "ferromagnetic", "kind_of_order_is_decided_in_this_method": false}, "notes_on_the_results": {"notes": ["The plasma frequency is 3.10 eV in the ab plane and 0.74 along c, with a root mean square of 2.56.", "The resistivity times λ is 21.5 × 10⁻¹⁶ Ω m² in the ab plane and 206 along c, with a harmonic mean of 30.7.", "The mean plasma frequency is 0.01 eV for the majority spin and 2.56 eV for the minority spin, which add in squares. In these sums the two spins have 0.00 and 0.23 states per eV and atom. With one relaxation time, the current's spin polarisation is 100%, in favour of the minority spin.", "The remaining notes are on the crystal's structure and ground state.", "Another structure of this formula, a measured one (COD 1526044) in space group Pbca, lies 55 meV per atom below the crystal.", "The magnetic order is undecided, since the lowest states are too close to rank with confidence.", "The Ru ions lie on a symmetry axis and, by a rough count from the net moment, may have their d level partly filled, and no run started from a Jahn–Teller distortion that alternates from ion to ion. So r²SCAN could have missed a gap that needs such a distortion, or an order of the orbitals or charges.", "The ground state leaves out spin–orbit coupling, which is strong on Ru, and can change or remove the moments, and with them the order and any gap."]}, "run_times": {"this_property": ["r²SCAN single point with band energies, 5 runs (7 atoms, 1,600 k-points, spin-polarised): from 12 s (bands at 87 k-points) to 17 s (bands at 320 k-points) on 16 vCPUs (AMD EPYC), summing to 72 s.", "BoltzTraP2, band interpolation and Boltzmann transport, 3 runs (7 atoms, 7 bands): from 7 s (87 irreducible k-points) to 10 s (525 irreducible k-points) on 4 vCPUs (AMD EPYC), summing to 25 s.", "Together these used 21 vCPU-minutes."]}}